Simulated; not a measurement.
{"formula": "BaMgIrSi", "space_group": "P4/nmm", "property": "relaxed structure and formation energy", "method": {"name": "r²SCAN", "program": "our DFT code", "known_error": "On alloys and other crystals with few anions or none in our tests, it missed measured formation enthalpies by 0.05 eV per atom and volumes by 1.5% on average. Its competing phases and elements may have used any of our builds. Put on one zero, their energies agreed within 0.13 meV per atom in nine of ten, but about one magnetic run in fifty ended in another state."}, "notes": ["A learned potential took the relaxation's first steps, and DFT finished it. No distortion of lower symmetry was looked for, except any that an order of spins or orbitals brings, so the crystal may be unstable against one.", "The values with spin–orbit coupling rest on a further run, with no atom moved. All the others leave it out. In our tests on six compounds, our DFT code and VASP differed by 0.01 eV per atom on average in the coupling's effect on the formation energy.", "The hull is built from a list of measured and predicted phases of these elements, in the same method. Most of those were relaxed by a learned potential and then loosely by DFT, which in a few left the potential's cell as it was.", "In our tests the cohesive energies of 22 transition metals missed by 0.4 eV per atom on average, and a compound carries its elements' errors in proportion.", "The states at the Fermi level are averaged over about 0.1 eV.", "The formation energy is relative to bcc Ba, hcp Mg, fcc Ir and diamond Si.", "Our list of phases has no other structure of this formula, so none was compared."], "values": {"formation_energy_eV_per_atom": -0.547, "energy_above_hull_meV_per_atom": 104, "cohesive_energy_eV_per_atom": 4.43, "band_gap_eV": 0.0, "states_at_fermi_level_per_eV_per_atom": 0.36, "unenhanced_sommerfeld_coefficient_mJ_per_K2_per_mol_of_atoms": 0.86, "density_g_per_cm3": 5.77, "volume_Å3_per_atom": 27.48, "magnetic_order": "none", "formation_energy_with_spin_orbit_eV_per_atom": -0.533, "band_gap_with_spin_orbit_eV": 0.0, "states_at_fermi_level_with_spin_orbit_per_eV_per_atom": 0.35, "dimensions_of_bonding": 3, "is_polar": false, "nearest_neighbours_Å": {"Ir–Si": 2.39, "Mg–Mg": 2.91, "Ba–Si": 3.39}, "neighbours": {"Ba": "4 Si at 3.39 Å, 4 Ir at 3.59 Å, 4 Mg at 4.09 Å and 4 Ba at 4.12 Å", "Mg": "4 Mg at 2.91 Å and 4 Ba at 4.09 Å", "Ir": "4 Si at 2.39 Å, 4 Ir at 2.91 Å and 4 Ba at 3.59 Å", "Si": "4 Ir at 2.39 Å and 4 Ba at 3.39 Å"}, "shortest_distances_of_other_pairs_Å": {"Si–Si": 3.78}, "lowest_mixture_of_other_formulas": [{"formula": "BaIrSi", "space_group": "Cmce", "share_of_atoms": 0.562, "formation_energy_eV_per_atom": -0.841, "structure_is_from": "Alexandria"}, {"formula": "Mg2IrSi", "space_group": "P6_3/mmc", "share_of_atoms": 0.25, "formation_energy_eV_per_atom": -0.642, "structure_is_from": "OQMD"}, {"formula": "BaMg2", "space_group": "P6_3/mmc", "share_of_atoms": 0.188, "formation_energy_eV_per_atom": -0.097, "structure_is_from": "the Materials Project"}], "energy_above_that_mixture_meV_per_atom": 104}, "structure": {"origin_choice": 2, "cell": {"a": 4.122, "c": 12.938}, "sites": [["Ba", "2c", 0.25, 0.25, 0.2732], ["Mg", "2a", 0.75, 0.25, 0], ["Ir", "2b", 0.75, 0.25, 0.5], ["Si", "2c", 0.25, 0.25, 0.5928]], "relaxed_in": "r²SCAN", "before_relaxation": {"source": "a calculated one from the Alexandria database", "space_group": "P4/nmm", "origin_choice": 2, "cell": {"a": 4.155, "c": 12.789}, "sites": [["Ba", "2c", 0.25, 0.25, 0.2703], ["Mg", "2a", 0.75, 0.25, 0], ["Ir", "2b", 0.75, 0.25, 0.5], ["Si", "2c", 0.25, 0.25, 0.5952]]}}, "notes_on_the_results": {"notes": ["No moments survive from a start with parallel spins. The first, coarse run had moments, which died in the relaxation."]}, "run_times": {"relaxation_and_ground_state": ["The learned potential PET-MAD, first guess at the structure, which DFT may not use (8 atoms): 13 s on 4 vCPUs (AMD EPYC).", "Our DFT code, r²SCAN single point, 3 runs (8 atoms): from 10 s (144 k-points, light settings) to 39 s (144 k-points, spin-polarised, light settings) on 4 vCPUs (Intel Xeon), summing to 69 s.", "Our DFT code, r²SCAN relaxation, 2 runs (8 atoms): 9 s (243 k-points, spin-polarised, 6 steps) and 20 s (392 k-points, 5 steps) on 16 vCPUs.", "Our DFT code, r²SCAN single point with band energies (8 atoms, 196 k-points, bands at 121 k-points): 6 s on 16 vCPUs (AMD EPYC).", "Our DFT code, r²SCAN single point with density of states (8 atoms, 147 k-points, 1,176-point k-mesh for the density of states): 38 s on 4 vCPUs (Intel Xeon).", "Our DFT code, r²SCAN+SOC single point with density of states (8 atoms, 147 k-points, 1,176-point k-mesh for the density of states): 34 s on 16 vCPUs (Intel Xeon).", "Together these used 26 vCPU-minutes."]}}